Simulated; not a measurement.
{"formula": "EuCm3V4O16", "space_group": "C222", "property": "magnetic ground state among collinear orders", "method": {"name": "r²SCAN", "program": "dft", "known_error": "On compounds of Ce, Yb and the actinides in our tests, it told rightly whether a magnet has a net moment or is an antiferromagnet in 29 of 41, and gave moments to 30 of 43 that have no magnetic order."}, "notes": ["The moments are spins alone, and a site's is that within a sphere whose radius is about 0.4 of its atom's shortest bond.", "A label such as Cm1 counts that element's sites, in the structure's order.", "The values with spin–orbit coupling rest on a further run, with no atom moved and the spins started along c. All the others leave it out.", "Nearly all the compounds of Cm from which the hull is built are copies of like elements' compounds, so a missing competing phase is likelier than usual.", "r²SCAN puts Eu's filled 4f levels too high, which narrows the gap of a compound of divalent Eu or closes it, and its volume can be 5% too small. It also binds trivalent Eu too weakly, by about 0.6 eV for each Eu atom beyond its usual error, in our test against measurement.", "The ground state's two gaps alone don't show whether spin–orbit coupling has inverted the bands.", "Beside the open 4f shell of trivalent Ce, Eu or Yb, the gap in r²SCAN usually opens at the 4f levels, and was 4 to 8 times too narrow in our tests on five oxides.", "With spin–orbit coupling a gap in r²SCAN is usually too narrow, unless the bands are inverted, so it needn't be nearer the real one than the gap without."], "caution": "Some of these results are doubtful; see the notes after them.", "values": {"magnetic_order": "ferrimagnetic", "kind_of_order_is_decided_in_this_method": false, "net_moment_μB_per_formula_unit": 13.0, "magnetisation_T": 0.45, "site_moments_μB": {"Eu": 5.97, "Cm1": -6.44, "Cm2": 6.42, "V1": 0.03}, "with_spin_orbit": {"sizes_of_spin_moments_μB": {"Eu": 5.99, "Cm": 6.22}, "net_spin_moment_μB_per_formula_unit": 12.85}, "without_it_on_the_same_k_points": {"sizes_of_spin_moments_μB": {"Eu": 5.97, "Cm": 6.43}, "net_spin_moment_μB_per_formula_unit": 13.0}, "list_of_orders": [{"order": "the ground state's order (spins opposed in all of the Cm1–Cm2 pairs at 3.99 Å, none of the Cm2–Cm2 pairs at 6.06 Å and none of the Cm2–Eu pairs at 3.97 Å)", "energy_meV_per_magnetic_atom": -5.4}, {"order": "spins opposed in all of the Cm1–Cm2 pairs at 3.99 Å, 1/3 of the Cm2–Cm2 pairs at 6.06 Å and half of the Cm2–Eu pairs at 3.97 Å", "energy_meV_per_magnetic_atom": -4.7}, {"order": "spins opposed in all of the Cm1–Cm2 pairs at 3.99 Å, none of the Cm2–Cm2 pairs at 6.06 Å and all of the Cm2–Eu pairs at 3.97 Å", "energy_meV_per_magnetic_atom": -3.7}, {"order": "parallel spins", "energy_meV_per_magnetic_atom": 0}, {"order": "Cm opposed to Eu (spins opposed in none of the Cm1–Cm2 pairs at 3.99 Å, none of the Cm2–Cm2 pairs at 6.06 Å and all of the Cm2–Eu pairs at 3.97 Å)", "energy_meV_per_magnetic_atom": 1.9}]}, "structure": {"cell": {"a": 6.401, "b": 10.299, "c": 10.314}, "sites": [["Eu", "2a", 0, 0, 0], ["Cm", "2c", 0.5, 0, 0.5], ["Cm", "4k", 0.25, 0.25, 0.2489], ["V", "2b", 0, 0.5, 0], ["V", "2d", 0, 0, 0.5], ["V", "4k", 0.25, 0.25, 0.7513], ["O", "8l", 0.0809, 0.3408, 0.6603], ["O", "8l", 0.0803, 0.1591, 0.8416], ["O", "8l", 0.1704, 0.4092, 0.0898], ["O", "8l", 0.1694, 0.0908, 0.4094]], "relaxed_in": "r²SCAN", "starting_structure": "a guess, made by putting other elements into another crystal's structure, with its cell estimated from like compounds, by learned potentials and a fit to DFT's volumes"}, "ground_state": {"method": "r²SCAN", "program": "dft", "energy_above_hull_meV_per_atom": 0}, "notes_on_the_results": {"notes": ["By their coarse meshes of k-points, the list's energies can be several meV off.", "Its Eu has a moment of about 6 μB, which marks it as trivalent, or nearly so. The real trivalent ion has no moment in its ground state, since its orbital moment, which is left out here, cancels its spin. r²SCAN also puts its one empty majority-spin 4f level at or just above the Fermi level, which closes any real gap or makes it far too narrow.", "The magnetic order is undecided, since the lowest states are too close to rank with confidence. One of them has opposed spins and no net moment, and the values are for another. Cm spins are opposed in all of the Cm1–Cm2 pairs at 3.99 Å.", "This is the lowest state found from 15 collinear starts. The list's distances and energies, per Eu or Cm atom, are from rougher runs with fewer k-points, on the structure relaxed from parallel spins. With the full k-points, and relaxed only where that promised a gain, this state lies 5.4 meV per Eu or Cm atom below parallel spins. Relaxing this order promised next to no gain, so its structure is the one to which the parallel start relaxed. The gap depends on the order: in r²SCAN and on the same k-points, another state, with opposed spins and no net moment, has a gap that is 0.06 eV narrower. The list leaves out further states, from −2.8 up."]}}